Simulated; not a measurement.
{"formula": "ReSi", "space_group": "P2_13", "property": "formation and cohesive energy", "units": {"formation energy": "eV per atom", "cohesive energy": "eV per atom"}, "notes": ["The measured volume is a single paper's, mostly at room temperature, and other papers' can differ from it by 1 or 2%.", "These energies are for 0 K, without zero-point motion, and without spin–orbit coupling unless their method names it.", "The starting structure is a measured one from the Crystallography Open Database, with 8 atoms in the primitive cell.", "A method without structure_from relaxed the crystal itself. Its time sums all of its runs on this crystal, with any search of magnetic orders. A method with structure_from starts from that ground state, whose runs its time leaves out, and so does one with relaxed_again_from, which then relaxes the crystal by its own method. Runs on elements and free atoms, which many crystals share, are mostly left out too. Machines differ, so like runs' times can differ severalfold. K-points are counted before symmetry."], "calculated": {"learned potentials": [{"method": "MACE-MPA-0 (a learned potential that was trained on PBE), at its own relaxed structure and not DFT's", "program": "UPET 0.3.1; MACE 0.3.16; ASE 3.30", "values": {"formation energy": -0.318}, "vCPU_hours": 0.22, "longest_run": "The learned potentials MACE-MPA-0, PET-MAD, PET-OMat and PET-OMATPES, relaxation in each (22 atoms): 43 s on 4 vCPUs (Intel Xeon)", "time_is_shared_with": ["PET-MAD", "PET-OMATPES", "PET-OMat"]}, {"method": "PET-MAD (a learned potential that was trained on r²SCAN), at its own relaxed structure and not DFT's", "program": "UPET 0.3.1; MACE 0.3.16; ASE 3.30", "values": {"formation energy": -0.285}, "vCPU_hours": 0.22, "longest_run": "The learned potentials MACE-MPA-0, PET-MAD, PET-OMat and PET-OMATPES, relaxation in each (22 atoms): 43 s on 4 vCPUs (Intel Xeon)", "time_is_shared_with": ["PET-OMATPES", "PET-OMat", "MACE-MPA-0"]}, {"method": "PET-OMat (a learned potential that was trained on PBE), at its own relaxed structure and not DFT's", "program": "UPET 0.3.1; MACE 0.3.16; ASE 3.30", "values": {"formation energy": -0.265}, "vCPU_hours": 0.22, "longest_run": "The learned potentials MACE-MPA-0, PET-MAD, PET-OMat and PET-OMATPES, relaxation in each (22 atoms): 43 s on 4 vCPUs (Intel Xeon)", "time_is_shared_with": ["PET-MAD", "PET-OMATPES", "MACE-MPA-0"]}, {"method": "PET-OMATPES (a learned potential that was trained on r²SCAN), at its own relaxed structure and not DFT's", "program": "UPET 0.3.1; MACE 0.3.16; ASE 3.30", "values": {"formation energy": -0.284}, "vCPU_hours": 0.22, "longest_run": "The learned potentials MACE-MPA-0, PET-MAD, PET-OMat and PET-OMATPES, relaxation in each (22 atoms): 43 s on 4 vCPUs (Intel Xeon)", "time_is_shared_with": ["PET-MAD", "PET-OMat", "MACE-MPA-0"]}], "the local density approximation": [{"method": "LDA", "program": "our DFT code", "notes": ["Its PAW files were made for PBE, and in tests two programs' LDA formation energies typically differed by 0.01 eV per atom, and by 0.02 in oxides."], "values": {"formation energy": -0.351}, "volume_above_measured_percent": -2.6, "vCPU_hours": 0.28, "longest_run": "Our DFT code, LDA single point (16 atoms, 216 k-points, spin-polarised, light settings): 28 s on 16 vCPUs (Intel Xeon)"}], "GGAs": [{"method": "BLYP", "program": "our DFT code", "values": {"formation energy": -0.044}, "volume_above_measured_percent": 6.6, "vCPU_hours": 0.25, "longest_run": "Our DFT code, BLYP single point (16 atoms, 216 k-points, spin-polarised, light settings): 24 s on 16 vCPUs (Intel Xeon)"}, {"method": "PBE", "program": "VASP 6.6.1", "values": {"formation energy": -0.285}, "volume_above_measured_percent": 1.5}, {"method": "PBE", "program": "our DFT code", "values": {"formation energy": -0.284}, "volume_above_measured_percent": 1.4, "vCPU_hours": 0.41, "longest_run": "Our DFT code, PBE single point (16 atoms, 216 k-points, spin-polarised, light settings): 35 s on 16 vCPUs (AMD EPYC)"}, {"method": "PBEsol", "program": "our DFT code", "values": {"formation energy": -0.357}, "volume_above_measured_percent": -1.1, "vCPU_hours": 0.22, "longest_run": "Our DFT code, PBEsol single point (16 atoms, 216 k-points, spin-polarised, light settings): 12 s on 16 vCPUs (Intel Xeon)"}, {"method": "revPBE", "program": "our DFT code", "values": {"formation energy": -0.268}, "volume_above_measured_percent": 2.3, "vCPU_hours": 0.32, "longest_run": "Our DFT code, revPBE single point (16 atoms, 216 k-points, spin-polarised, light settings): 32 s on 16 vCPUs (Intel Xeon)"}, {"method": "RPBE", "program": "our DFT code", "values": {"formation energy": -0.262}, "volume_above_measured_percent": 2.6, "vCPU_hours": 0.18, "longest_run": "Our DFT code, RPBE single point (8 atoms, 250 k-points, spin-polarised, light settings): 10 s on 4 vCPUs (AMD EPYC)"}], "GGAs with dispersion forces": [{"method": "BEEF-vdW", "program": "VASP 6.6.1", "values": {"formation energy": -0.272}, "volume_above_measured_percent": 1.2}, {"method": "optB86b-vdW", "program": "VASP 6.6.1", "values": {"formation energy": -0.259}, "volume_above_measured_percent": 0.7}, {"method": "optB88-vdW", "program": "VASP 6.6.1", "values": {"formation energy": -0.169}, "volume_above_measured_percent": 2.5}, {"method": "PBE+D3", "program": "our DFT code", "values": {"formation energy": -0.38}, "volume_above_measured_percent": -1.3, "vCPU_hours": 0.22, "longest_run": "Our DFT code, PBE+D3 single point (16 atoms, 216 k-points, spin-polarised, light settings): 14 s on 16 vCPUs (Intel Xeon)"}, {"method": "rev-vdW-DF2", "program": "VASP 6.6.1", "values": {"formation energy": -0.257}, "volume_above_measured_percent": 0.8}, {"method": "revPBE+D3", "program": "our DFT code", "values": {"formation energy": -0.459}, "volume_above_measured_percent": -2.7, "vCPU_hours": 0.27, "longest_run": "Our DFT code, revPBE+D3 single point (16 atoms, 216 k-points, spin-polarised, light settings): 16 s on 16 vCPUs (Intel Xeon)"}, {"method": "rVV10", "program": "VASP 6.6.1", "values": {"formation energy": -0.167}, "volume_above_measured_percent": 3.6}, {"method": "vdW-DF-cx", "program": "VASP 6.6.1", "values": {"formation energy": -0.303}, "volume_above_measured_percent": -0.2}, {"method": "vdW-DF2", "program": "VASP 6.6.1", "values": {"formation energy": 0.031}, "volume_above_measured_percent": 8.6}, {"method": "vdW-DF3-opt2", "program": "VASP 6.6.1", "values": {"formation energy": -0.264}, "volume_above_measured_percent": 0.6}, {"method": "BEEF-vdW, with its ensemble's spread", "program": "VASP 6.6.1", "relaxed_again_from": "r²SCAN", "uncertainty_of_the_calculation": {"formation energy": 0.19}, "values": {"formation energy": -0.272}}], "meta-GGAs": [{"method": "MS2", "program": "VASP 6.6.1", "values": {"formation energy": -0.173}, "volume_above_measured_percent": -1.5}, {"method": "revTPSS", "program": "VASP 6.6.1", "notes": ["In our tests this functional took one or more elements, which it isn't run on, to energies that seem too low by over 0.1 eV per atom. A compound could do the same."], "values": {"formation energy": -0.392}, "volume_above_measured_percent": -1.6}, {"method": "r²SCAN", "program": "our DFT code", "values": {"formation energy": -0.293, "cohesive energy": 6.4}, "volume_above_measured_percent": -0.4, "vCPU_hours": 0.41, "longest_run": "Our DFT code, r²SCAN single point (16 atoms, 216 k-points, spin-polarised, light settings): 24 s on 16 vCPUs (Intel Xeon)"}, {"method": "r²SCAN", "program": "VASP 6.6.1", "values": {"formation energy": -0.285, "cohesive energy": 6.31}, "volume_above_measured_percent": -0.5, "notes_on_the_results": {"notes": ["With this program's PAW files, the cohesive energies of rhenium and some actinides lie 0.1 eV per atom or more from another program's."]}}, {"method": "r²SCAN", "program": "ABINIT 10.8.3", "values": {"formation energy": -0.289}, "volume_above_measured_percent": -0.5}, {"method": "r²SCAN+D3", "program": "our DFT code", "values": {"formation energy": -0.339}, "volume_above_measured_percent": -1.6, "vCPU_hours": 0.54, "longest_run": "Our DFT code, r²SCAN+D3 single point (8 atoms, 432 k-points, spin-polarised, light settings): 35 s on 16 vCPUs (AMD EPYC)"}, {"method": "r²SCAN+D4", "program": "our DFT code", "values": {"formation energy": -0.323}, "volume_above_measured_percent": -1.1, "vCPU_hours": 0.69, "longest_run": "Our DFT code, r²SCAN+D4 single point (16 atoms, 216 k-points, spin-polarised, light settings): 43 s on 16 vCPUs (AMD EPYC)"}, {"method": "r²SCAN+rVV10", "program": "our DFT code", "values": {"formation energy": -0.299, "cohesive energy": 6.71}, "volume_above_measured_percent": -1.0, "vCPU_hours": 0.42, "longest_run": "Our DFT code, r²SCAN+rVV10 single point (16 atoms, 216 k-points, spin-polarised, light settings): 34 s on 16 vCPUs (Intel Xeon)"}, {"method": "r²SCAN+rVV10, corrected for spin–orbit coupling", "program": "our DFT code", "structure_from": "r²SCAN+rVV10", "spin_orbit_shift_from": {"formation energy": "r²SCAN+rVV10+SOC in our DFT code", "cohesive energy": "r²SCAN+rVV10+SOC in our DFT code"}, "values": {"formation energy": -0.261}, "vCPU_hours": 0.04, "longest_run": "Our DFT code, r²SCAN+rVV10+SOC single point with density of states (8 atoms, 250 k-points, 2,000-point k-mesh for the density of states): 9 s on 16 vCPUs (AMD EPYC)"}, {"method": "r²SCAN, corrected for spin–orbit coupling", "program": "our DFT code", "structure_from": "r²SCAN", "spin_orbit_shift_from": {"formation energy": "r²SCAN+SOC in our DFT code", "cohesive energy": "r²SCAN+SOC in our DFT code"}, "values": {"formation energy": -0.254}, "vCPU_hours": 0.062, "longest_run": "Our DFT code, r²SCAN+SOC single point with density of states (8 atoms, 250 k-points, 2,000-point k-mesh for the density of states): 14 s on 16 vCPUs (Intel Xeon)"}], "hybrid functionals": [{"method": "B3LYP", "program": "our DFT code", "values": {"formation energy": -0.142}, "volume_above_measured_percent": 2.9, "vCPU_hours": 2.7, "longest_run": "Our DFT code, B3LYP single point (8 atoms, 108 k-points, spin-polarised): 7.0 min on 16 vCPUs (AMD EPYC)"}, {"method": "HSE06", "program": "our DFT code", "values": {"formation energy": -0.364}, "volume_above_measured_percent": -1.3, "vCPU_hours": 1.1, "longest_run": "Our DFT code, HSE06 single point (8 atoms, 108 k-points, spin-polarised): 81 s on 16 vCPUs (Intel Xeon)"}, {"method": "HSE06+D3", "program": "our DFT code", "values": {"formation energy": -0.477}, "volume_above_measured_percent": -4.5, "vCPU_hours": 1.2, "longest_run": "Our DFT code, HSE06+D3 relaxation (8 atoms, 108 k-points, 5 steps): 75 s on 16 vCPUs (AMD EPYC)"}, {"method": "HSEsol", "program": "our DFT code", "values": {"formation energy": -0.405}, "volume_above_measured_percent": -2.7, "vCPU_hours": 1.7, "longest_run": "Our DFT code, HSEsol single point (8 atoms, 108 k-points, spin-polarised): 3.6 min on 16 vCPUs (AMD EPYC)"}, {"method": "PBE0", "program": "our DFT code", "values": {"formation energy": -0.379}, "volume_above_measured_percent": -1.3, "vCPU_hours": 1.4, "longest_run": "Our DFT code, PBE0 relaxation (8 atoms, 108 k-points, 4 steps): 1.7 min on 16 vCPUs (Intel Xeon)"}, {"method": "r²SCAN0", "program": "our DFT code", "values": {"formation energy": -0.409}, "volume_above_measured_percent": -2.4, "vCPU_hours": 1.1, "longest_run": "Our DFT code, r²SCAN0 single point (8 atoms, 108 k-points, spin-polarised): 51 s on 16 vCPUs (AMD EPYC)"}, {"method": "r²SCANh", "program": "our DFT code", "values": {"formation energy": -0.34}, "volume_above_measured_percent": -1.3, "vCPU_hours": 1.2, "longest_run": "Our DFT code, r²SCANh single point (8 atoms, 108 k-points, spin-polarised): 74 s on 16 vCPUs (Intel Xeon)"}, {"method": "HSE06, corrected for spin–orbit coupling", "program": "our DFT code", "structure_from": "HSE06", "spin_orbit_shift_from": {"formation energy": "r²SCAN+SOC in our DFT code"}, "values": {"formation energy": -0.325}, "vCPU_hours": 0.036, "longest_run": "Our DFT code, r²SCAN+SOC single point with density of states (8 atoms, 250 k-points, 2,000-point k-mesh for the density of states): 8 s on 16 vCPUs (AMD EPYC)"}], "the RPA": [{"method": "RPA", "program": "VASP 6.6.1", "structure_from": "r²SCAN", "uncertainty_of_the_calculation": {"formation energy": 0.03, "cohesive energy": 0.07}, "notes": ["The RPA's orbitals, r²SCAN's and not PBEsol's, were chosen here partly because they matched measured energies and volumes slightly better, in tests that may have included this crystal."], "values": {"formation energy": -0.24, "cohesive energy": 6.41}}]}, "without_a_value": [{"methods": ["HSE06 in VASP"], "why": "Our set-up doesn't run it."}, {"methods": ["AM05 in VASP"], "why": "Our set-up doesn't run it."}, {"methods": ["LAK in VASP"], "why": "Our set-up doesn't run it."}, {"methods": ["PBEsol in VASP"], "why": "Our set-up doesn't run it."}, {"methods": ["SCAN in VASP"], "why": "Our set-up doesn't run it."}, {"methods": ["r²SCAN-L in VASP"], "why": "Our set-up doesn't run it."}, {"methods": ["OFR2 in VASP"], "why": "Our set-up doesn't run it."}, {"methods": ["AFQMC on cohesion, on r²SCAN in our DFT code"], "why": "Our set-up doesn't run it: AFQMC isn't set up for Re, for want of an atomic dataset with which its Hartree–Fock and RPA parts are known to be sound."}, {"methods": ["diffusion Monte Carlo on cohesion, on r²SCAN in our DFT code"], "why": "Our set-up doesn't run it: As it's set up here, diffusion Monte Carlo takes only an insulator without moments, and this crystal isn't one."}]}